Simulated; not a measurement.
{"formula": "C14H9O10S2Yb", "space_group": "P-1", "property": "electric field gradients and quadrupole couplings", "method": {"name": "r²SCAN+rVV10", "program": "dft", "known_error": "In our tests on 74 crystals, none a known magnet or with a U, 83 quadrupole couplings lay typically 10% from the measured ones, but small ones can be far off, and in four salts with nearly degenerate d orbitals Fe's Mössbauer splittings were mostly 1.6 to 3 times too large."}, "notes": ["The gradients are for atoms at rest. Vzz is the tensor's principal value of largest size. A coupling is the size of eQVzz/h, for the isotope's tabulated quadrupole moment Q (Stone, IAEA, INDC(NDS)-0833, 2021). A site's number counts its element's sites in the structure's order.", "Spin–orbit coupling is left out, which can move the gradients at and beside Yb. In our tests it moved some heavy elements' by next to nothing, and Bi's in Bi₂Se₃ by over half.", "The gradients are those of the magnetic state, whose order, uneven filling of the orbitals or slight distortion can give a site a gradient or an asymmetry that the structure's symmetry forbids. Where it makes a site's atoms differ, the largest is given. An NQR line leaves out the hyperfine field of that order, which would split it.", "Our tests had no ²H. Where water or a CH₃, NH₃ or NH₄ group turns, a measured coupling is an average, and can be far smaller.", "The remaining notes are on the crystal's structure and ground state.", "r²SCAN binds trivalent Yb too weakly, by about 0.6 eV for each Yb atom beyond its usual error, and divalent YbCl₂ by 0.4, in our tests against measurement. It also puts Yb's filled 4f levels too high, which narrows the gap of a compound of divalent Yb or closes it.", "Beside the open 4f shell of trivalent Ce, Eu or Yb, the gap in r²SCAN+rVV10 usually opens at the 4f levels, and was 4 to 8 times too narrow in our tests on five oxides.", "r²SCAN+rVV10 can choose the wrong magnetic order, or give one to a crystal that really has none."], "caution": "Some of these results are doubtful; see the notes after them.", "values": {"sites": {"Yb": {"Vzz_1e21_V_per_m2": null}, "H1": {"Vzz_1e21_V_per_m2": 2.78, "asymmetry": 0.05, "isotope": "2H", "quadrupole_coupling_size_MHz": 0.192, "highest_NQR_line_MHz": 0.146}, "H2": {"Vzz_1e21_V_per_m2": 2.81, "asymmetry": 0.04, "isotope": "2H", "quadrupole_coupling_size_MHz": 0.194, "highest_NQR_line_MHz": 0.148}, "H3": {"Vzz_1e21_V_per_m2": 4.33, "asymmetry": 0.03, "isotope": "2H", "quadrupole_coupling_size_MHz": 0.299, "highest_NQR_line_MHz": 0.227}, "H4": {"Vzz_1e21_V_per_m2": 2.81, "asymmetry": 0.03, "isotope": "2H", "quadrupole_coupling_size_MHz": 0.194, "highest_NQR_line_MHz": 0.147}, "H5": {"Vzz_1e21_V_per_m2": 2.82, "asymmetry": 0.03, "isotope": "2H", "quadrupole_coupling_size_MHz": 0.195, "highest_NQR_line_MHz": 0.148}, "H6": {"Vzz_1e21_V_per_m2": 3.53, "asymmetry": 0.14, "isotope": "2H", "quadrupole_coupling_size_MHz": 0.244, "highest_NQR_line_MHz": 0.191}, "H7": {"Vzz_1e21_V_per_m2": 2.81, "asymmetry": 0.04, "isotope": "2H", "quadrupole_coupling_size_MHz": 0.194, "highest_NQR_line_MHz": 0.148}, "H8": {"Vzz_1e21_V_per_m2": 2.81, "asymmetry": 0.05, "isotope": "2H", "quadrupole_coupling_size_MHz": 0.194, "highest_NQR_line_MHz": 0.148}, "H9": {"Vzz_1e21_V_per_m2": 3.55, "asymmetry": 0.14, "isotope": "2H", "quadrupole_coupling_size_MHz": 0.245, "highest_NQR_line_MHz": 0.192}, "C1": {"Vzz_1e21_V_per_m2": -2.28, "asymmetry": 0.55}, "C2": {"Vzz_1e21_V_per_m2": 3.43, "asymmetry": 0.18}, "C3": {"Vzz_1e21_V_per_m2": 3.59, "asymmetry": 0.23}, "C4": {"Vzz_1e21_V_per_m2": 2.64, "asymmetry": 0.25}, "C5": {"Vzz_1e21_V_per_m2": 3.69, "asymmetry": 0.21}, "C6": {"Vzz_1e21_V_per_m2": 4.54, "asymmetry": 0.15}, "C7": {"Vzz_1e21_V_per_m2": 2.79, "asymmetry": 0.31}, "C8": {"Vzz_1e21_V_per_m2": 2.84, "asymmetry": 0.31}, "C9": {"Vzz_1e21_V_per_m2": 4.6, "asymmetry": 0.17}, "C10": {"Vzz_1e21_V_per_m2": 3.72, "asymmetry": 0.19}, "C11": {"Vzz_1e21_V_per_m2": 2.58, "asymmetry": 0.26}, "C12": {"Vzz_1e21_V_per_m2": 3.61, "asymmetry": 0.25}, "C13": {"Vzz_1e21_V_per_m2": 3.43, "asymmetry": 0.18}, "C14": {"Vzz_1e21_V_per_m2": -2.29, "asymmetry": 0.62}, "O1": {"Vzz_1e21_V_per_m2": 12.9, "asymmetry": 0.11, "Vzz_axis": "towards a neighbouring S", "isotope": "17O", "quadrupole_coupling_size_MHz": 8.01, "highest_NQR_line_MHz": 2.4}, "O2": {"Vzz_1e21_V_per_m2": 11.7, "asymmetry": 0.15, "Vzz_axis": "towards a neighbouring H", "isotope": "17O", "quadrupole_coupling_size_MHz": 7.27, "highest_NQR_line_MHz": 2.17}, "O3": {"Vzz_1e21_V_per_m2": 13.0, "asymmetry": 0.12, "Vzz_axis": "towards a neighbouring S", "isotope": "17O", "quadrupole_coupling_size_MHz": 8.05, "highest_NQR_line_MHz": 2.41}, "O4": {"Vzz_1e21_V_per_m2": -18.0, "asymmetry": 0.27, "Vzz_axis": "at 90° to its shortest bond (to C)", "isotope": "17O", "quadrupole_coupling_size_MHz": 11.1, "highest_NQR_line_MHz": 3.29}, "O5": {"Vzz_1e21_V_per_m2": 12.1, "asymmetry": 0.13, "Vzz_axis": "towards a neighbouring S", "isotope": "17O", "quadrupole_coupling_size_MHz": 7.51, "highest_NQR_line_MHz": 2.25}, "O6": {"Vzz_1e21_V_per_m2": 13.0, "asymmetry": 0.19, "Vzz_axis": "towards a neighbouring S", "isotope": "17O", "quadrupole_coupling_size_MHz": 8.07, "highest_NQR_line_MHz": 2.4}, "O7": {"Vzz_1e21_V_per_m2": 12.0, "asymmetry": 0.1, "Vzz_axis": "towards a neighbouring S", "isotope": "17O", "quadrupole_coupling_size_MHz": 7.45, "highest_NQR_line_MHz": 2.23}, "O8": {"Vzz_1e21_V_per_m2": -18.1, "asymmetry": 0.27, "Vzz_axis": "at 90° to its shortest bond (to C)", "isotope": "17O", "quadrupole_coupling_size_MHz": 11.2, "highest_NQR_line_MHz": 3.32}, "O9": {"Vzz_1e21_V_per_m2": -13.8, "asymmetry": 0.71, "Vzz_axis": "at 90° to the line to its nearest atom, an H", "isotope": "17O", "quadrupole_coupling_size_MHz": 8.54, "highest_NQR_line_MHz": 2.37}, "O10": {"Vzz_1e21_V_per_m2": 12.9, "asymmetry": 0.12, "Vzz_axis": "towards a neighbouring S", "isotope": "17O", "quadrupole_coupling_size_MHz": 8.0, "highest_NQR_line_MHz": 2.39}, "S1": {"Vzz_1e21_V_per_m2": -2.16, "asymmetry": 0.6, "isotope": "33S", "quadrupole_coupling_size_MHz": 3.63, "highest_NQR_line_MHz": 1.92}, "S2": {"Vzz_1e21_V_per_m2": 2.05, "asymmetry": 0.89, "isotope": "33S", "quadrupole_coupling_size_MHz": 3.44, "highest_NQR_line_MHz": 1.93}}}, "structure": {"cell": {"a": 7.289, "b": 7.838, "c": 13.235, "alpha": 87.66, "beta": 87.92, "gamma": 85.13}, "sites": [["Yb", "2i", 0.1702, 0.3236, 0.4856], ["H", "2i", 0.0094, 0.3172, 0.2217], ["H", "2i", 0.028, 0.7658, 0.226], ["H", "2i", 0.1662, 0.5998, 0.6129], ["H", "2i", 0.2045, 0.7665, 0.0631], ["H", "2i", 0.2952, 0.6316, 0.9335], ["H", "2i", 0.3546, 0.0104, 0.3999], ["H", "2i", 0.4792, 0.0795, 0.7737], ["H", "2i", 0.461, 0.6306, 0.7682], ["H", "2i", 0.4883, 0.8616, 0.605], ["C", "2i", 0.0074, 0.0408, 0.2327], ["C", "2i", 0.0498, 0.1959, 0.1871], ["C", "2i", 0.0612, 0.8855, 0.1888], ["C", "2i", 0.1479, 0.1963, 0.095], ["C", "2i", 0.161, 0.8865, 0.0975], ["C", "2i", 0.1917, 0.3621, 0.0465], ["C", "2i", 0.2045, 0.0404, 0.0502], ["C", "2i", 0.2917, 0.3579, 0.9469], ["C", "2i", 0.3109, 0.0365, 0.9529], ["C", "2i", 0.3338, 0.5112, 0.8983], ["C", "2i", 0.3459, 0.202, 0.9016], ["C", "2i", 0.4275, 0.511, 0.8053], ["C", "2i", 0.4384, 0.2011, 0.8076], ["C", "2i", 0.4775, 0.3554, 0.7602], ["O", "2i", 0.0234, 0.11, 0.4194], ["O", "2i", 0.0771, 0.54, 0.5793], ["O", "2i", 0.1507, 0.1285, 0.6208], ["O", "2i", 0.146, 0.4971, 0.0872], ["O", "2i", 0.2714, 0.8333, 0.6588], ["O", "2i", 0.3155, 0.4907, 0.3687], ["O", "2i", 0.298, 0.8027, 0.3707], ["O", "2i", 0.3711, 0.9007, 0.9167], ["O", "2i", 0.3823, 0.1269, 0.4134], ["O", "2i", 0.4321, 0.3674, 0.5679], ["S", "2i", 0.1082, 0.9526, 0.6477], ["S", "2i", 0.4162, 0.6454, 0.3622]], "relaxed_in": "r²SCAN+rVV10", "starting_structure": "a measured one from the Crystallography Open Database"}, "ground_state": {"method": "r²SCAN+rVV10", "program": "dft", "energy_above_hull_meV_per_atom": 189, "magnetic_order": "antiferromagnetic", "kind_of_order_is_decided_in_this_method": false}, "notes_on_the_results": {"notes": ["In 10²¹ V/m², Vzz comes out as −14.9 (asymmetry 0.73) at Yb. That isn't given as a value, since the f shell may be partly filled, and this calculation can't be relied on for which of its orbitals are filled.", "By Löwdin's projections, O4's p orbital along the axis of Vzz holds 1.85 electrons, and the two across it 1.43 each on average; O8's p orbital along the axis of Vzz holds 1.85 electrons, and the two across it 1.43 each on average; O9's p orbital along the axis of Vzz holds 1.92 electrons, and the two across it 1.57 each on average. These counts move charge from anions to cations, so they compare only between sites with like neighbours, and to about 0.03 electron. In our tests such counts followed large changes of a gradient, but not always those of about 10%.", "Where the asymmetry is near 1, Vzz's sign and axis say little.", "The remaining notes are on the crystal's structure and ground state.", "Its volume ends 5% smaller than in the measured structure from which it began.", "The magnetic order is undecided, since the lowest states are too close to rank with confidence."]}, "run_times": {"this_property": ["r²SCAN+rVV10 single point with electric field gradients (72 atoms, 60 k-points, spin-polarised): 7.7 min on 16 vCPUs (AMD EPYC).", "r²SCAN+rVV10 single point (72 atoms, 60 k-points, spin-polarised): 12 min on 16 vCPUs (AMD EPYC).", "Together these used 5.2 vCPU-hours."]}}